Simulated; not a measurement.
{"formula": "Zn4Se3S", "space_group": "P-43m", "property": "Raman spectrum", "method": {"name": "harmonic modes at Γ, from force constants, Born charges and Raman tensors by perturbation theory in r²SCAN, with Placzek's formula for a powder's areas at 532 nm and 300 K, off resonance", "program": "The DFT code, with our own scripts for the modes, their symmetries and their areas", "known_error": "In our tests on 40 insulators, half of 110 measured Raman lines were met within 1.4%, and nine in ten within 7%; the line of largest area was the one that is measured strongest in 8 of 10 crystals (whose spectra we took from memory), and no efficiency was set against a measured one."}, "notes": ["Strongest means of largest area. Widths aren't calculated, and a narrow line may stand taller.", "Only a few kinds of bond are examined in naming a mode's motion, so it may also stretch others.", "The remaining notes are on the crystal's structure and ground state.", "The gap in r²SCAN is typically 20 to 30% too narrow, by our tests."], "caution": "Some of these results are doubtful; see the notes after them.", "structure": {"cell": {"a": 5.597}, "sites": [["Zn", "4e", 0.2436, 0.2436, 0.2436], ["Se", "3c", 0, 0.5, 0.5], ["S", "1a", 0, 0, 0]], "relaxed_in": "r²SCAN", "starting_structure": "an ordered model of a disordered alloy, made by putting other elements into a structure from the Materials Project or the Crystallography Open Database and relaxing it with the learned potential PET-OMat"}, "values": {"lines_allowed_by_symmetry": 6, "strongest_line_cm-1": 200, "strongest_line_percent_of_area": 63, "strongest_line_efficiency_1e-9_per_cm_per_sr": 44, "total_efficiency_1e-9_per_cm_per_sr": 70, "lines": [{"frequency_cm-1": 78, "symmetry": "T2", "area_percent_of_strongest": "<1", "kinetic_energy_and_motion": "Zn 72%, Se 20%"}, {"frequency_cm-1": 200, "symmetry": "A1", "area_percent_of_strongest": 100, "kinetic_energy_and_motion": "Zn 100%"}, {"frequency_cm-1": 204, "symmetry": "E", "area_percent_of_strongest": 5, "kinetic_energy_and_motion": "Zn 100%; stretches Zn–Se"}, {"frequency_cm-1": 204, "symmetry": "T2", "area_percent_of_strongest": 4, "kinetic_energy_and_motion": "Se 77%, Zn 23%; stretches Zn–Se"}, {"frequency_cm-1": 210, "symmetry": "T2", "area_percent_of_strongest": 18, "kinetic_energy_and_motion": "Se 56%, Zn 43%; stretches Zn–Se"}, {"frequency_cm-1": 284, "symmetry": "T2", "area_percent_of_strongest": 33, "kinetic_energy_and_motion": "S 86%; stretches Zn–S"}], "optical_modes_by_where_symmetry_allows_them": {"Raman": "A1 + E", "Raman and infrared": "4T2", "neither Raman nor infrared": "2T1"}, "mean_electronic_permittivity": 6.15}, "ground_state": {"method": "r²SCAN", "program": "dft", "energy_above_hull_meV_per_atom": 7, "magnetic_order": "none"}, "notes_on_the_results": {"notes": ["In the vibration at 200 cm⁻¹, with the largest move of an atom taken as 0.1 Å, the first-order changes of length include +0.10 Å for Zn–S (2.36 Å long) and −0.04 Å for Zn–Se (2.45 Å long).", "With a least direct gap of only 2.01 eV in r²SCAN, the Raman strengths are rough, and in our test a gap of 1.2 eV gave ZnO the wrong strongest line. They grow fast as a gap narrows, so any error in the gap shows in them, and a laser of 2.33 eV that is near the real gap, or above it, gives other strengths, by resonance.", "Polar modes are given at their transverse frequencies, with only the Raman area that is scattered within about 15 cm⁻¹ of those. Their longitudinal and oblique waves scatter at other frequencies, up to 305 cm⁻¹, and are left out of the lines, the total and the shares.", "A separate calculation of its harmonic spectrum, by frozen waves, found no imaginary mode at its own wavevectors."]}, "run_times": {"this_property": ["r²SCAN DFPT Γ-point phonons, permittivity and Born charges with their ground state (8 atoms, 5×5×5 k-mesh, further k-points of its own for the field's response): 20 s on 16 vCPUs (AMD EPYC).", "r²SCAN DFPT Raman tensors and χ⁽²⁾ with their ground state (8 atoms, 4×4×4 k-mesh, 7×7×7 k-mesh for the density and further k-points of its own for the field's response): 61 s on 16 vCPUs (AMD EPYC).", "Together these used 22 vCPU-minutes."]}}